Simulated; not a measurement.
{"material": "amorphous Si₃₅H₃₃C₃₂ at 1.834 g/cm³", "family": "covalent amorphous films", "design": {"base": "C", "second": "H", "second_percent": 33, "third": "Si", "third_percent": 35, "fourth": null, "fourth_percent": 0, "packing": 80}, "nominal_atomic_percent": {"C": 32.0, "H": 33.0, "Si": 35.0}, "method": "One cell of this glass, which learned potentials quenched from the melt and DFT then relaxed. One cell's values scatter about the glass's. Springs hindered gas molecules from forming while it was hot, and where there is Si they also hinder any O from bonding to C or H. The density is an input. So fast a quench leaves far more dangling bonds than a real film has, and the composition may really crystallise or unmix. VASP then calculated the cells in r²SCAN+rVV10 at one k-point, without spin. A cell counts as relaxed if no force is over 0.15 eV/Å. A learned potential proposes how the ions follow a strain or a field, and directions in which it slides are pinned. That can leave one cell's modulus a fifth too high. The moduli are Voigt's averages, an upper bound. Neighbours are counted within 0.4 Å of the sum of their covalent radii but not across four-membered rings, and their means are over the atoms other than hydrogen. The mean bond length averages each kind of bond's median, and leaves out bonds to hydrogen. The formation energy is from the elements' crystals and molecules, whose runs had their own cutoff and k-meshes, with no correction. The electrons' responses are plain r²SCAN's. The spectrum is of independent electrons on a finer mesh, with the empty bands raised by HSE06's shift. The index is at 633 nm, from ε∞ in a finite field, with that spectrum's dispersion. A defect's absorption can pull a cell's index below √ε∞.", "check_against_measurements": {"summary": "Against measurements on deposited films, at their measured densities, this method's mean error, and its root-mean-square error in a change, were: Young's modulus 15% high and 31% (9 cases, and 4 with no value); index 31% high and 76% (10 cases, and 7 with no value); dielectric constant κ 4% low and 23% (13 cases, and 1 with no value). Over amorphous materials of all sorts, they were 1% high and 2% for 50 bond lengths, and 1% high and 13% for 53 coordination numbers. The index did no better than predicting no change. No formation energy or thermal conductivity was compared.", "properties": {"Young's modulus": {"bar": "missed, with an error in a change of 31%, against a bar of 22% and 143% for predicting no change", "least_change_taken_as_resolved": "37%"}, "dielectric constant κ": {"bar": "missed, with an error in a change of 23%, against a bar of 15% and 40% for predicting no change", "least_change_taken_as_resolved": "27%"}, "mean bond length": {"bar": "missed, with an error in a change of 2.7% among films, against a bar of 2% and 22% for predicting no change", "least_change_taken_as_resolved": "4%"}, "mean coordination number": {"bar": "missed, with an error in a change of 13% (15% among films), against a bar of 10% and 69% for predicting no change", "least_change_taken_as_resolved": "17%"}}, "failed": {"refractive index": "an error in a change of 76%, against a bar of 3.5% and 18% for predicting no change"}}, "atoms_in_the_cell": {"C": 41, "H": 42, "Si": 45}, "density_g_per_cm3": 1.834, "youngs_modulus_gpa": 82.951, "mean_coordination": 3.953, "mean_bond_length_angstrom": 1.896, "formation_energy_ev_per_atom": 0.054, "pressure_gpa": -2.463, "bulk_modulus_gpa": 48.351, "shear_modulus_gpa": 34.163, "electronic_dielectric_constant": 4.173, "hse06_gap_between_levels_at_gamma_ev": 2.169, "failures": [], "structure_from_the_learned_potential": {"cubic_cell_side_angstrom": 11.765, "positions_angstrom": {"C": [[10.347, 8.661, 6.913], [9.485, 10.071, 9.554], [10.107, 3.609, 2.489], [11.715, 8.654, 10.873], [11.169, 9.449, 1.984], [3.694, 5.07, 0.633], [0.869, 5.572, 11.008], [2.06, 10.13, 0.325], [10.843, 6.534, 2.028], [11.318, 11.609, 11.507], [11.703, 2.898, 0.049], [4.03, 8.022, 10.962], [3.196, 6.08, 6.331], [3.57, 5.147, 9.414], [8.894, 2.117, 0.01], [3.581, 10.233, 9.294], [1.123, 4.837, 2.371], [6.717, 8.866, 10.529], [8.739, 8.072, 0.341], [0.731, 2.184, 3.627], [2.134, 7.944, 9.087], [6.548, 4.559, 10.749], [9.687, 4.095, 9.423], [8.53, 7.02, 9.114], [10.564, 1.247, 9.139], [5.696, 5.877, 4.961], [0.523, 10.604, 8.342], [0.874, 7.525, 4.275], [5.722, 6.742, 1.357], [5.46, 6.731, 8.419], [2.315, 9.635, 3.338], [3.571, 6.459, 3.351], [10.265, 0.598, 2.528], [2.435, 9.131, 6.356], [9.67, 11.452, 6.794], [1.911, 7.511, 1.325], [8.511, 10.937, 0.607], [9.477, 5.169, 11.707], [3.594, 3.731, 3.75], [10.84, 7.657, 10.06], [0.264, 10.763, 4.896]], "H": [[0.738, 6.952, 6.922], [6.545, 9.212, 1.445], [6.065, 4.022, 1.648], [9.459, 8.632, 6.271], [4.93, 10.633, 11.519], [9.8, 0.659, 6.315], [5.719, 3.97, 8.145], [6.98, 0.497, 10.497], [9.985, 3.651, 3.577], [0.964, 2.797, 11.425], [3.233, 1.111, 3.421], [1.589, 1.372, 9.109], [2.599, 1.96, 5.576], [7.919, 2.018, 2.606], [7.905, 4.869, 7.517], [5.621, 8.326, 3.603], [6.544, 5.205, 5.086], [10.102, 5.711, 7.251], [3.02, 3.488, 7.306], [0.271, 2.831, 4.397], [5.091, 8.239, 6.221], [8.85, 10.954, 6.268], [3.034, 11.548, 5.335], [7.91, 10.582, 1.45], [1.422, 0.572, 1.632], [1.263, 4.961, 7.974], [10.954, 7.81, 6.618], [8.966, 8.231, 3.063], [11.144, 3.229, 7.287], [11.077, 5.267, 4.589], [8.893, 2.527, 7.319], [7.037, 8.846, 7.851], [3.89, 11.509, 1.897], [2.154, 0.96, 11.185], [4.277, 9.189, 1.633], [8.285, 5.637, 2.41], [7.908, 0.493, 8.691], [3.528, 9.017, 6.315], [0.564, 1.205, 6.99], [3.591, 11.321, 9.389], [4.601, 3.334, 3.562], [6.507, 1.047, 0.957]], "Si": [[2.643, 4.931, 10.942], [0.77, 7.133, 9.953], [10.064, 2.773, 8.208], [2.556, 2.215, 4.121], [2.971, 4.895, 2.411], [10.305, 11.048, 1.286], [11.283, 10.295, 10.101], [5.022, 9.565, 10.488], [11.546, 0.547, 3.716], [5.519, 4.924, 9.269], [10.995, 4.441, 10.886], [9.246, 2.068, 1.942], [1.775, 7.386, 5.979], [6.839, 8.055, 0.563], [3.85, 7.062, 0.729], [9.319, 6.846, 10.857], [3.918, 5.309, 4.772], [5.67, 4.965, 0.565], [0.117, 3.258, 2.071], [8.394, 9.646, 11.041], [9.046, 5.449, 8.27], [0.709, 6.126, 1.099], [2.724, 4.876, 7.725], [9.86, 8.1, 1.874], [2.16, 9.577, 8.153], [11.165, 10.356, 6.673], [6.892, 7.831, 8.947], [2.327, 7.769, 3.122], [7.632, 0.748, 0.037], [0.743, 8.894, 0.744], [0.386, 9.345, 3.6], [9.267, 11.7, 8.594], [8.346, 3.898, 10.885], [5.02, 6.8, 6.553], [2.16, 10.408, 5.03], [10.589, 1.525, 11.048], [9.777, 8.401, 8.703], [3.198, 10.206, 1.819], [1.327, 0.044, 0.239], [3.815, 7.063, 9.363], [0.468, 0.717, 8.392], [0.04, 6.037, 3.55], [9.556, 5.222, 1.76], [2.647, 9.189, 10.581], [5.391, 6.895, 3.279]]}}, "structure_relaxed_by_dft": {"cubic_cell_side_angstrom": 11.765, "positions_angstrom": {"C": [[10.326, 8.673, 6.896], [9.492, 10.077, 9.559], [10.098, 3.613, 2.48], [0.012, 8.662, 10.861], [11.162, 9.445, 1.995], [3.692, 5.043, 0.639], [0.875, 5.579, 11.017], [2.063, 10.119, 0.329], [10.838, 6.536, 2.037], [11.325, 11.607, 11.501], [11.717, 2.907, 0.06], [4.012, 7.991, 10.966], [3.176, 6.096, 6.335], [3.568, 5.13, 9.413], [8.893, 2.121, 11.76], [3.56, 10.216, 9.309], [1.125, 4.844, 2.381], [6.702, 8.866, 10.528], [8.732, 8.075, 0.343], [0.724, 2.199, 3.624], [2.151, 7.915, 9.039], [6.541, 4.546, 10.752], [9.707, 4.109, 9.426], [8.536, 7.03, 9.114], [10.591, 1.26, 9.141], [5.68, 5.889, 4.963], [0.533, 10.594, 8.339], [0.866, 7.521, 4.292], [5.71, 6.732, 1.368], [5.454, 6.741, 8.414], [2.306, 9.634, 3.329], [3.562, 6.468, 3.34], [10.294, 0.59, 2.512], [2.432, 9.142, 6.345], [9.672, 11.466, 6.807], [1.903, 7.51, 1.345], [8.51, 10.936, 0.597], [9.473, 5.178, 11.714], [3.581, 3.732, 3.759], [10.845, 7.668, 10.058], [0.272, 10.779, 4.903]], "H": [[0.711, 6.978, 6.954], [6.522, 9.214, 1.439], [6.08, 3.996, 1.651], [9.415, 8.681, 6.276], [4.896, 10.605, 11.543], [9.802, 0.68, 6.335], [5.721, 3.973, 8.13], [6.946, 0.471, 10.507], [9.974, 3.653, 3.571], [0.973, 2.79, 11.422], [3.229, 1.105, 3.393], [1.623, 1.396, 9.048], [2.591, 1.935, 5.568], [7.937, 1.961, 2.608], [7.92, 4.874, 7.531], [5.621, 8.344, 3.588], [6.543, 5.234, 5.101], [10.127, 5.731, 7.257], [3.093, 3.488, 7.289], [0.293, 2.869, 4.4], [5.073, 8.262, 6.221], [8.852, 10.964, 6.279], [3.052, 11.561, 5.309], [7.917, 10.564, 1.444], [1.455, 0.599, 1.61], [1.258, 4.903, 7.944], [10.902, 7.803, 6.579], [8.944, 8.234, 3.07], [11.195, 3.25, 7.305], [11.078, 5.242, 4.598], [8.928, 2.54, 7.314], [7.048, 8.874, 7.86], [3.957, 11.451, 1.9], [2.154, 0.944, 11.136], [4.257, 9.104, 1.627], [8.283, 5.67, 2.427], [7.925, 0.536, 8.746], [3.526, 9.013, 6.301], [0.534, 1.192, 6.957], [3.576, 11.307, 9.41], [4.596, 3.338, 3.594], [6.508, 1.047, 0.975]], "Si": [[2.641, 4.936, 10.943], [0.779, 7.151, 9.949], [10.096, 2.79, 8.207], [2.552, 2.207, 4.111], [2.98, 4.897, 2.41], [10.303, 11.039, 1.28], [11.298, 10.296, 10.086], [4.992, 9.544, 10.502], [11.545, 0.557, 3.745], [5.518, 4.923, 9.261], [11.003, 4.455, 10.899], [9.261, 2.06, 1.93], [1.754, 7.401, 6.0], [6.83, 8.05, 0.565], [3.822, 7.061, 0.757], [9.319, 6.853, 10.856], [3.899, 5.316, 4.774], [5.66, 4.946, 0.575], [0.119, 3.267, 2.073], [8.39, 9.646, 11.038], [9.067, 5.464, 8.275], [0.708, 6.126, 1.112], [2.733, 4.864, 7.715], [9.851, 8.103, 1.885], [2.175, 9.573, 8.14], [11.166, 10.363, 6.672], [6.891, 7.843, 8.946], [2.308, 7.772, 3.138], [7.622, 0.748, 0.035], [0.74, 8.899, 0.769], [0.383, 9.35, 3.611], [9.272, 11.715, 8.609], [8.354, 3.902, 10.886], [5.0, 6.814, 6.553], [2.17, 10.417, 5.022], [10.6, 1.531, 11.048], [9.78, 8.411, 8.697], [3.214, 10.174, 1.808], [1.341, 0.042, 0.226], [3.809, 7.048, 9.358], [0.486, 0.715, 8.371], [0.041, 6.024, 3.563], [9.551, 5.229, 1.766], [2.593, 9.131, 10.569], [5.384, 6.906, 3.277]]}}, "run_times": ["melt and quenches on learned NEPs in LAMMPS, and an anneal on PET-MAD-S 1.6, 6 runs (128 to 132 atoms): 3,560 to 8,115 s each on 4 vCPUs (AMD EPYC, Intel Xeon).", "r²SCAN+rVV10 relaxation in VASP, 4 runs (128 to 132 atoms): 729 to 1,104 s each on 16 vCPUs (AMD EPYC, Intel Xeon).", "r²SCAN response to a field in VASP, 2 runs (128 atoms): 916 to 2,110 s each on 16 vCPUs (AMD EPYC, Intel Xeon).", "r²SCAN response to a field in VASP (again, by damped steps, as the Born charges had missed their sum rule) (128 atoms): 3,172 s on 16 vCPUs (Intel Xeon).", "r²SCAN+rVV10 force constants in VASP, 2 runs (128 atoms): 1,067 to 1,075 s each on 16 vCPUs (AMD EPYC).", "r²SCAN+rVV10 elastic constants in VASP, 4 runs (128 to 132 atoms): 1,344 to 2,484 s each on 16 vCPUs (AMD EPYC, Intel Xeon).", "HSE06 levels in VASP, 2 runs (128 atoms): 118 to 135 s each on 16 vCPUs (AMD EPYC, Intel Xeon).", "r²SCAN optical spectrum in VASP, 2 runs (128 atoms): 437 to 858 s each on 16 vCPUs (AMD EPYC, Intel Xeon)."]}